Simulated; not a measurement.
{"formula": "Zn4MnO5", "space_group": "P3m1", "property": "lattice thermal conductivity", "of": {"temperature_K": 600}, "method": {"name": "the phonons' Boltzmann equation with three-phonon, four-phonon and isotope scattering but none by spins, and wave-like tunnelling between branches, on forces from r²SCAN+U", "program": "The DFT code, phono3py 4.13 and FourPhonon 1.3, with our own scripts for the force constants", "known_error": "In our tests near 300 K, some in PBEsol, crystals that were too anharmonic for this method or had imaginary modes came out at 0.3 to 4 times the measured value."}, "notes": ["An element's sites are numbered in the order in which the structure lists them.", "Wavevectors q are in the reciprocal axes of the conventional cell.", "The remaining notes are on the crystal's structure and ground state.", "A non-collinear magnetic order, of which none was calculated, may be lower.", "In our tests on oxides of divalent Mn or Ni, the gap in r²SCAN with a U was mostly too narrow, by up to 1.8 eV.", "r²SCAN+U can choose the wrong magnetic order, or give one to a crystal that really has none."], "caution": "Some of these results are doubtful; see the notes after them.", "values": {"conductivity_W_per_m_K": null}, "structure": {"cell": {"a": 3.252, "c": 26.411}, "sites": [["Zn", "1a", 0, 0, 0], ["Zn", "1a", 0, 0, 0.1965], ["Zn", "1a", 0, 0, 0.3929], ["Zn", "1a", 0, 0, 0.5893], ["Zn", "1a", 0, 0, 0.7946], ["Zn", "1b", "1/3", "2/3", 0.0982], ["Zn", "1b", "1/3", "2/3", 0.2947], ["Zn", "1b", "1/3", "2/3", 0.4912], ["Mn", "1b", "1/3", "2/3", 0.6917], ["Mn", "1b", "1/3", "2/3", 0.897], ["O", "1a", 0, 0, 0.1216], ["O", "1a", 0, 0, 0.3181], ["O", "1a", 0, 0, 0.5145], ["O", "1a", 0, 0, 0.7201], ["O", "1a", 0, 0, 0.9254], ["O", "1b", "1/3", "2/3", 0.0234], ["O", "1b", "1/3", "2/3", 0.2199], ["O", "1b", "1/3", "2/3", 0.4163], ["O", "1b", "1/3", "2/3", 0.6131], ["O", "1b", "1/3", "2/3", 0.8184]], "relaxed_in": "r²SCAN+U (U = 1.7 eV on Mn)", "starting_structure": "a calculated one from the Materials Project"}, "ground_state": {"method": "r²SCAN+U", "program": "dft", "energy_above_hull_meV_per_atom": 8, "magnetic_order": "antiferromagnetic"}, "notes_on_the_results": {"notes": ["The conductivity isn't settled, since in displacements as large as thermal motion's at 600 K the cubic forces are 31.0% of the harmonic ones, and we trust force constants of the lattice at rest only up to 30%. Its phonons' widths are on average 2.2% of their frequencies. The fitted force constants give no imaginary phonon.", "The solution itself came to 10.4 W/(m K), as a mean over directions. That and the figures below may be far off, and count as no values. In our tests, crystals that were too anharmonic mostly came out at 0.4 to 0.9 times their measured conductivities, but CuI at 4 times. The force constants were fitted to the forces in 18 randomly displaced supercells, with Born charges found by perturbation theory with PBEsol+U, on the crystal as relaxed in that, with a U of 3.9 eV on Mn.", "By direction, the solution came to 11.6 W/(m K) in the plane of a and b, and 7.95 along c.", "The forces are those of the antiferromagnetic state that was calculated, at 0 K. Its spins then have less symmetry than the crystal, so the fit averages the force constants over their domains, and misses the harmonic forces by 2.0%. Heat that the spins carry is left out, and so is their scattering of phonons. That scattering would lower the lattice's part, above all where the spins are disordered. In our test at 300 K, MnF₂, MnO and MnTe, and NiO and Fe₂O₃ with a U, came out at 0.7 to 1.4 times their measured conductivities, but Cr₂O₃ at 3.4 times.", "The heat capacity is 3.23 MJ/(m³ K). In displacements as large as classical thermal motion's, the cubic forces are 31% of the harmonic ones. The strongest bonds set that figure, which says little of a loosely held atom. Over all the modes, most of which carry little heat, the phonons' widths are on average 2.2% of their frequencies. Four-phonon collisions make 30% of the scattering of those that carry the heat.", "Half of the heat is carried by phonons below 80 cm⁻¹, and nine tenths below 171, in a spectrum that reaches 556 and whose widest gap runs from 269 to 383. Half is carried by free paths of over 21 nm, in modes that hold 2.6% of the heat capacity. Half is carried by phonons that are faster than 2.5 km/s, and half by those that live longer than 7.9 ps. These medians follow whichever modes still carry the heat, so more scattering can raise them.", "By frequency, 19% of the heat is carried below 50 cm⁻¹, and from there, in steps of 25 cm⁻¹, the shares are 26, 14, 15, 10, 5, 3 and 3%, with 4% above 225. By branch, counted from the lowest at each wavevector, the first 6 carry 7, 8, 6, 6, 6 and 4%, and the other 54 together 63%.", "These are the 8 modes with the largest shares of the heat on this mesh of 363 wavevectors, each with its number of equivalent wavevectors, its frequency, speed and lifetime, and their joint share: branch 8 at q = (1/11, 0, 0), ×6, 63 cm⁻¹, 5.7 km/s, 26 ps, 5.9%; branch 9 at q = (1/11, 0, 1/3), ×6, 68 cm⁻¹, 5.5 km/s, 20 ps, 3.6%; branch 10 at q = (0, 1/11, 1/3), ×6, 69 cm⁻¹, 5.5 km/s, 18 ps, 3.4%; branch 5 at q = (0, 0, 1/3), ×2, 28 cm⁻¹, 6.5 km/s, 110 ps, 3.0%; branch 2 at q = (1/11, 0, 0), ×6, 29 cm⁻¹, 2.6 km/s, 42 ps, 2.0%; branch 1 at q = (1/11, 0, 0), ×6, 27 cm⁻¹, 2.4 km/s, 46 ps, 1.8%; branch 2 at q = (1/11, 0, 1/3), ×6, 29 cm⁻¹, 2.4 km/s, 43 ps, 1.5%; branch 2 at q = (0, 1/11, 1/3), ×6, 29 cm⁻¹, 2.4 km/s, 43 ps, 1.5%. The modes nearest Γ also stand for the longer waves that the mesh misses, so their shares, and those of the lowest frequencies, depend on the mesh. The four-phonon rates are sampled at random, so the lifetime and share of a mode that is scattered mostly that way can be far off.", "It would be 48% higher without four-phonon scattering, 3% higher with one isotope of each element, and 1% lower by relaxation times, which treat every collision as resisting the flow. Tunnelling between modes gives 6% of it, or 0.63 W/(m K), which is left out of the shares of the heat above. Our own correction for the longest sound waves, which phono3py's mesh samples poorly, gives 8% of the conductivity. In grains of 100 nm, whose walls scatter every phonon, it is 7.61 W/(m K), or 73% as much. That includes 0.64 W/(m K) of tunnelling, which was calculated again with the walls' scattering added to the modes' widths. Of the heat in those grains, tunnelling aside, half is carried below 101 cm⁻¹ and nine tenths below 194, and the lowest three branches carry 17%. With tunnelling, the conductivity within such a grain is 8.49 W/(m K) along a, 8.49 along b and 5.85 along c. Tunnelling isn't calculated again for the mean values without four-phonon scattering and with one isotope of each element, but is held at 0.63 W/(m K).", "By the fitted force constants, the lowest optical mode at Γ is 29 cm⁻¹, moving the atoms mostly perpendicular to c, with 69% of its kinetic energy on Zn (17% on Zn1 and 16% on Zn4), 20% on O and 12% on Mn; and the lowest mode of the waves that double the cell, at A, is 14 cm⁻¹, moving the atoms mostly perpendicular to c, with 76% of its kinetic energy on Zn (14% on Zn7 and 14% on Zn2) and 20% on O. Under 40 cm⁻¹ the fit can be off by tens of cm⁻¹, and can hide a weak instability. A mode can be low because its atoms are heavy, so these shares needn't show which atom is held most loosely.", "This cell is nearly made up of copies of a smaller one, whose branches it folds together, so tunnelling's share isn't settled. In our test, on structures that a learned potential relaxed and with its forces, practically pure MgO, Si and AlN in cells of 16 to 64 atoms got 11 to 25% less conductivity than in their own cells, and up to 22% of it counted as tunnelling, against under 1%. The crystal is taken as perfectly ordered, and any mixing of its elements on one kind of site, as in a solid solution, would usually lower the conductivity, and greatly if their masses differ widely.", "In its harmonic spectrum, by frozen waves, a mode at Γ or on the zone's boundary is too soft, beside the calculation's noise, to be sure of its frequency or that it's real.", "The remaining notes are on the crystal's structure and ground state.", "In its magnetic order, a distortion shifts atoms by up to 0.05 Å, which is averaged out in the structure that is given."]}, "run_times": {"this_property": ["Drawing of randomly displaced supercells: 9 s on 4 vCPUs (AMD EPYC).", "r²SCAN+U single point, 22 runs (spin-polarised): from 81 s (240 atoms, 3 k-points) to 20 min (400 atoms, 3 k-points) on 16 vCPUs, summing to 2.5 h.", "PBEsol+U single point, 4 runs (80 atoms, spin-polarised): from 29 s (12 k-points) to 2.5 min (40 k-points) on 16 vCPUs, summing to 5.5 min.", "PBEsol+U search for the lowest filling of the orbitals (80 atoms, 9 k-points, spin-polarised, light settings): 53 s on 16 vCPUs (AMD EPYC).", "PBEsol+U relaxation (80 atoms, 24 k-points, spin-polarised, 4 steps): 1.7 min on 16 vCPUs (Intel Xeon).", "PBEsol+U single point with band energies, 2 runs (80 atoms, 40 k-points, spin-polarised): 5.1 min (bands at 33 k-points) and 9.6 min (bands at 66 k-points) on 16 vCPUs (Intel Xeon).", "PBEsol+U DFPT permittivity and Born charges with their ground state (80 atoms, 40 k-points, further k-points of its own for the field's response, spin-polarised): 18 min on 16 vCPUs (AMD EPYC).", "phono3py and FourPhonon, phonon Boltzmann transport with three-phonon scattering and randomly sampled four-phonon processes, after a fit of force constants to given forces (20 atoms, 363 three-phonon q-points): 7.0 min on 16 vCPUs (AMD EPYC).", "Together these used 53 vCPU-hours."]}}